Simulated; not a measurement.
{"material": "amorphous Ta₃₅Ti₇Te₅₈ oxide", "nominal_atomic_percent": {"O": 68.5, "Ta": 11.02, "Te": 18.27, "Ti": 2.2}, "how_its_cells_were_made": "The learned potential PET-MAD-S 1.6 cooled 6 melts of about 100 atoms (starting temperature 3600 to 4400 K) at 78 to 96 K/ps, with its pressure corrected to DFT's, to 45% of their starting temperature, and then to 300 K in a few ps. VASP, in r²SCAN+rVV10 without spin, then relaxed each glass's atoms and volume at 0 K. Springs kept the hot anions from pairing. So fast a quench leaves more disorder than a real glass has, and the composition may really crystallise or unmix.", "cell": "Number 4 of 6. One cell's values scatter about the glass's.", "atoms_in_the_cell": {"O": 67, "Ta": 10, "Te": 18, "Ti": 3}, "structure": {"method": "A learned potential's quench, last relaxed in r²SCAN+rVV10 by our DFT code.", "cubic_cell_side_angstrom": 11.374, "positions_angstrom": {"O": [[0.8, 4.36, 9.73], [0.67, 1.61, 9.78], [3.28, 1.26, 11.01], [10.35, 6.21, 10.43], [9.05, 6.67, 7.02], [9.7, 3.53, 10.02], [6.32, 11.07, 3.71], [5.37, 0.99, 8.46], [10.73, 0.9, 2.68], [9.28, 3.21, 5.47], [10.79, 5.62, 4.92], [2.42, 4.4, 5.13], [3.37, 10.54, 3.93], [8.95, 6.06, 2.72], [8.31, 11.12, 1.55], [6.22, 6.1, 7.51], [1.08, 0.2, 0.68], [5.45, 5.68, 11.08], [0.43, 2.41, 4.8], [6.04, 3.72, 8.76], [10.61, 9.79, 1.43], [6.81, 8.08, 2.44], [4.76, 10.58, 1.55], [1.36, 6.7, 7.37], [1.61, 9.51, 7.33], [1.31, 8.0, 0.81], [2.1, 0.58, 5.88], [9.11, 10.56, 7.71], [3.3, 10.02, 10.51], [1.28, 3.19, 0.73], [8.52, 8.02, 4.44], [2.78, 0.55, 8.52], [10.34, 8.78, 6.08], [3.87, 5.94, 6.39], [3.33, 5.01, 2.6], [7.69, 5.29, 5.2], [1.69, 2.91, 7.48], [7.09, 3.35, 0.08], [10.5, 1.64, 7.72], [8.2, 4.13, 7.71], [0.71, 10.06, 9.73], [2.32, 7.78, 3.1], [10.65, 8.26, 8.66], [5.36, 3.2, 2.58], [9.77, 0.52, 5.27], [0.87, 9.79, 4.63], [3.34, 2.39, 4.05], [5.92, 8.81, 11.18], [7.19, 8.93, 6.84], [4.13, 3.6, 0.3], [8.24, 8.11, 9.27], [4.43, 10.34, 6.4], [4.06, 7.24, 9.09], [10.81, 4.37, 7.48], [5.57, 9.76, 8.87], [4.25, 7.38, 1.41], [3.2, 8.21, 5.63], [8.13, 1.85, 3.39], [5.78, 7.14, 4.86], [11.04, 8.01, 3.23], [7.91, 1.53, 9.35], [4.03, 2.43, 6.59], [10.29, 3.7, 2.9], [6.33, 5.63, 2.2], [0.71, 5.7, 2.0], [2.61, 5.96, 11.15], [7.88, 6.8, 0.13]], "Ta": [[10.02, 2.18, 4.04], [8.92, 8.52, 7.47], [2.45, 6.54, 1.62], [2.39, 10.11, 5.66], [1.79, 0.15, 10.18], [2.1, 2.45, 5.63], [6.07, 7.27, 0.9], [7.78, 3.23, 9.66], [9.61, 5.0, 6.29], [7.42, 6.65, 3.76]], "Te": [[2.87, 2.37, 1.12], [1.09, 9.14, 2.31], [5.06, 7.48, 6.61], [4.21, 4.07, 3.99], [6.47, 4.35, 6.91], [11.02, 4.48, 11.15], [7.02, 0.86, 2.27], [10.03, 9.28, 4.33], [3.85, 2.12, 8.43], [9.31, 7.77, 10.78], [5.96, 10.79, 7.35], [5.09, 10.45, 10.71], [2.11, 6.49, 5.68], [3.91, 5.59, 9.82], [8.98, 0.9, 6.96], [4.92, 9.76, 3.22], [1.14, 8.37, 8.77], [10.5, 0.22, 0.95]], "Ti": [[0.2, 2.94, 8.52], [10.62, 5.48, 3.1], [5.76, 4.16, 1.07]]}}, "density": {"method": "The volume that VASP's r²SCAN+rVV10 gave after the learned potential's quench.", "known_error": "It was 4% from the measured density (root mean square) in 45 oxide glasses and dense films.", "g_per_cm3": 6.01}, "thermal_conductivity": {"method": "Calculated by the harmonic theory of Allen and Feldman, in r²SCAN+rVV10 without spin, by our plane-wave PAW DFT code. That relaxed the cell's atoms again at its volume, to 0.003 eV/Å, and found its force constants by perturbation theory, at 500 eV and Γ. They were interpolated to 4×4×4 wavevectors, with the long-ranged forces of the Born charges. A mode's diffusivity sums its couplings to the others by the heat flux, and we gave that sum's delta function a Gaussian's standard deviation of 0.99 meV, which is four spacings of the lower half of the modes. The modes have Bose–Einstein statistics, and the structure is frozen at every temperature. Anharmonicity, the long free paths of sound waves, any electrons' heat and a film's interfaces are left out.", "known_error": "It usually reads low, and it failed its check on films. For about 55 bulk oxide glasses at room temperature, it gave a median 0.8 of the measured value, and 0.65 to 1.1 for eight in ten. About a quarter of those were measured as diffusivities, which we multiplied by our own heat capacities. For 19 oxide and nitride films the median was 0.8 too, but that range was 0.5 to 1.6, and it predicted the changes between one laboratory's films no better than assuming none. In–Zn and In–Ga–Zn oxides read 0.45 to 0.75, and no oxide of Hf or Zr could be checked. Other temperatures are nearly unchecked, and the cold values can be much lower still, as Si₃N₄'s was at 100 K.", "at_300_k_w_per_m_k": 0.565, "along_x_y_and_z_at_300_k_w_per_m_k": [0.609, 0.554, 0.531], "by_temperature_w_per_m_k": {"100 K": 0.311, "150 K": 0.41, "200 K": 0.479, "250 K": 0.529, "300 K": 0.565, "400 K": 0.611, "500 K": 0.638, "600 K": 0.654}}, "dielectric_response": {"method": "Perturbation theory in r²SCAN+rVV10 by our DFT code, on a shifted 2×2×2 mesh, with the ions' part from the harmonic modes at Γ. One soft mode can dominate that part in a cell.", "known_error": "These weren't themselves checked against measurements. In 356 oxide cells both constants were a median 2% above those of a method in VASP, whose static constant erred by about 25% against measured oxides. That one was 1.6 to 1.8 times too high for five of nine films with much La or Zr, and only 0.4 to 0.6 of the four highest measured constants, those of Nb₂O₅, SrTa₂O₆, LaLuO₃ and a bismuth borate.", "electronic_dielectric_constant": 4.54, "static_dielectric_constant": 26.9, "mean_born_charges_e": {"O": -2.42, "Ta": 6.89, "Te": 4.31, "Ti": 5.32}}, "run_times": ["r²SCAN+rVV10 relaxation, perturbation theory with a field and Allen–Feldman sums in our DFT code (98 atoms): 645 s on 16 vCPUs (AMD EPYC)."]}